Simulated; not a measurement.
{"formula": "OsICl6", "space_group": "C2/m", "property": "altermagnetism and spin splitting", "method": {"name": "r²SCAN+rVV10", "program": "dft", "known_error": "Its classing of a given order agreed with a second analysis for all 137 antiferromagnets in our tests, so it is as sure as the calculated order and structure."}, "notes": ["These values belong to the calculated collinear order, which may well not be the real one, and another order would have others.", "The values leave out spin–orbit coupling.", "The remaining notes are on the crystal's structure and ground state.", "Without a U, the gap in r²SCAN+rVV10 of a compound with moments on an open d shell can be several times too narrow.", "The magnetic orders were compared without spin–orbit coupling, which is strong on Os, and can change which is lowest.", "r²SCAN+rVV10 can choose the wrong magnetic order, or give one to a crystal that really has none."], "structure": {"cell": {"a": 10.648, "b": 7.783, "c": 6.852, "beta": 128.43}, "sites": [["Os", "2a", 0, 0, 0], ["I", "2d", 0, 0.5, 0.5], ["Cl", "4g", 0, 0.2923, 0], ["Cl", "4i", 0.1496, 0, 0.8666], ["Cl", "4i", 0.2304, 0, 0.424]], "relaxed_in": "r²SCAN+rVV10", "starting_structure": "a calculated one from the Alexandria database"}, "values": {"is_altermagnet": false, "largest_spin_moment_within_a_sphere_μB": 1.45}, "ground_state": {"method": "r²SCAN+rVV10", "program": "dft", "energy_above_hull_meV_per_atom": 28, "magnetic_order": "antiferromagnetic"}, "notes_on_the_results": {"notes": ["In the calculated order, spins are opposed in all of the Os–Os pairs at 6.59 Å and in all at 6.72 Å. The real crystal's pattern can be another.", "It isn't an altermagnet, since a translation takes one spin's atoms to the other's, which makes the two spins' bands the same at every k-point. None of the orders that were searched is one.", "The remaining notes are on the crystal's structure and ground state.", "The crystal's relaxation began in space group C2/c with 16 atoms in the primitive cell, and ended within 0.03 Å of the higher symmetry of space group C2/m."]}}